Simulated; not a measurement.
{"formula": "V4AlSn", "space_group": "Cmmm", "property": "electric field gradients and quadrupole couplings", "method": {"name": "r²SCAN", "program": "dft", "known_error": "In our tests on 74 crystals, none a known magnet or with a U, 83 quadrupole couplings lay typically 10% from the measured ones, but small ones can be far off, and in four salts with nearly degenerate d orbitals Fe's Mössbauer splittings were mostly 1.6 to 3 times too large."}, "notes": ["The gradients are for atoms at rest. Vzz is the tensor's principal value of largest size. A coupling is the size of eQVzz/h, for the isotope's tabulated quadrupole moment Q (Stone, IAEA, INDC(NDS)-0833, 2021). A site's number counts its element's sites in the structure's order.", "Spin–orbit coupling is left out, which can move the gradients at and beside Sn. In our tests it moved some heavy elements' by next to nothing, and Bi's in Bi₂Se₃ by over half.", "The gradients are those of the magnetic state, whose order, uneven filling of the orbitals or slight distortion can give a site a gradient or an asymmetry that the structure's symmetry forbids. Where it makes a site's atoms differ, the largest is given. An NQR line leaves out the hyperfine field of that order, which would split it.", "The remaining notes are on the crystal's structure and ground state.", "r²SCAN can give a metal moments that are too large, or that the real one lacks, and can choose the wrong order."], "caution": "Some of these results are doubtful; see the notes after them.", "values": {"sites": {"V1": {"Vzz_1e21_V_per_m2": -0.37, "asymmetry": 0.25, "isotope": "51V", "quadrupole_coupling_size_MHz": 0.464, "highest_NQR_line_MHz": 0.099}, "V2": {"Vzz_1e21_V_per_m2": -0.27, "asymmetry": 0.42, "isotope": "51V", "quadrupole_coupling_size_MHz": 0.345, "highest_NQR_line_MHz": 0.073}, "Al": {"Vzz_1e21_V_per_m2": -2.75, "asymmetry": 0.25, "Vzz_axis": "along b (towards a neighbouring V)", "isotope": "27Al", "quadrupole_coupling_size_MHz": 9.73, "highest_NQR_line_MHz": 2.89}, "Sn": {"Vzz_1e21_V_per_m2": -10.1, "asymmetry": 0.26}}}, "structure": {"cell": {"a": 4.575, "b": 8.813, "c": 4.556}, "sites": [["V", "4i", 0, 0.3157, 0], ["V", "4j", 0, 0.178, 0.5], ["Al", "2a", 0, 0, 0], ["Sn", "2c", 0.5, 0, 0.5]], "relaxed_in": "r²SCAN", "starting_structure": "a calculated one from the Alexandria database"}, "ground_state": {"method": "r²SCAN", "program": "dft", "energy_above_hull_meV_per_atom": 38, "magnetic_order": "antiferromagnetic"}, "notes_on_the_results": {"notes": ["By Löwdin's projections, Al's p orbital along the axis of Vzz holds 0.98 electrons, and the two across it 0.79 each on average. These counts move charge from anions to cations, so they compare only between sites with like neighbours, and to about 0.03 electron. In our tests an imbalance of under 0.2 electron followed the gradient poorly.", "At V1, V2 and Sn, a coarser mesh of k-points may change the gradient by up to a quarter, or by 0.04 × 10²¹ V/m² where it is small."]}, "run_times": {"this_property": ["r²SCAN single point with electric field gradients, 2 runs (6 atoms, spin-polarised): 61 s (2,000 k-points) and 2.2 min (4,320 k-points) on 16 vCPUs (AMD EPYC).", "r²SCAN single point (6 atoms, 972 k-points, spin-polarised): 2.1 min on 4 vCPUs (AMD EPYC).", "Together these used 60 vCPU-minutes."]}}